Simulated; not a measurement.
{"formula": "La2Mo2O9", "space_group": "P1", "property": "Seebeck coefficient against doping and temperature", "of": {"carriers": "electrons"}, "method": {"name": "Boltzmann equation at a constant relaxation time, on r²SCAN's bands with spin–orbit coupling", "program": "The DFT code and BoltzTraP2 26.3.1", "known_error": "In our only tests with gaps over 1 eV in r²SCAN, on three oxides and TiCoSb, whose gaps reach 2.2 eV, it fell short of all 14 measured coefficients, typically by a third."}, "notes": ["BoltzTraP2 interpolated the bands from 179 k-points that symmetry leaves distinct, and misses further points near the edges by about 1 meV.", "Each mass is that of one parabolic band with as many electrons and the same conductivity or Seebeck coefficient.", "While one sign of carrier conducts, the coefficient depends on how the relaxation time changes with energy, and not on its length. The second set of values has scattering in proportion to the density of states, which in doped crystals missed measurements by more, nearly always falling short, and sometimes had the wrong sign.", "The highest power factor is sought among the dopings of 10¹⁷ to 10²¹ per cm³ that give the coefficient the carriers' own sign, and leave the Fermi level within 0.5 eV of the gap.", "Doping only moves the Fermi level in the static crystal's bands, which is crude at 10²¹ per cm³. Phonon drag and polarons are left out, and whether the crystal can be so doped or so heated isn't calculated.", "The remaining notes are on the crystal's structure and ground state.", "In a wide-gap oxide of Ti, V, Nb, Ta, Mo or W, the gap in r²SCAN is typically 0 to 15% below the measured edge of absorption, by our tests."], "caution": "Some of these results are doubtful; see the notes after them.", "values": {"net_doping_per_cm3": [1e+18, 1e+19, 1e+20, 1e+21], "seebeck_coefficient_microvolt_per_K": {"300 K": [-699, -501, -303, -106], "600 K": [-740, -541, -342, -138], "900 K": [-762, -564, -365, -162]}, "seebeck_coefficient_with_scattering_by_density_of_states_microvolt_per_K": {"300 K": [-672, -474, -278, -95], "600 K": [-728, -530, -331, -131], "900 K": [-753, -555, -356, -153]}, "seebeck_coefficient_by_axis_microvolt_per_K": {"best conducting": {"300 K": [-706, -507, -309, -113], "600 K": [-741, -543, -343, -136], "900 K": [-757, -558, -359, -153]}, "second": {"300 K": [-684, -485, -286, -84], "600 K": [-727, -528, -329, -127], "900 K": [-758, -560, -361, -162]}, "third": {"300 K": [-677, -479, -284, -113], "600 K": [-830, -632, -436, -264], "900 K": [-886, -687, -490, -294]}}, "conductivity_over_relaxation_time_1e18_per_ohm_m_s": {"300 K": [0.0048, 0.048, 0.48, 4.1], "600 K": [0.0034, 0.034, 0.34, 2.9], "900 K": [0.0025, 0.025, 0.25, 2.1]}, "conductivity_over_relaxation_time_by_axis_1e18_per_ohm_m_s": {"best conducting": {"300 K": [0.01, 0.1, 1.0, 9.2], "600 K": [0.0076, 0.076, 0.75, 6.6], "900 K": [0.0055, 0.055, 0.54, 4.7]}, "second": {"300 K": [0.0039, 0.039, 0.38, 2.8], "600 K": [0.0024, 0.024, 0.23, 1.9], "900 K": [0.0017, 0.017, 0.16, 1.4]}, "third": {"300 K": [0.00027, 0.0027, 0.026, 0.19], "600 K": [0.00024, 0.0024, 0.024, 0.24], "900 K": [0.00029, 0.0029, 0.03, 0.31]}}, "fermi_level_above_the_conduction_band_bottom_eV": {"300 K": [-0.16, -0.1, -0.04, 0.04], "600 K": [-0.36, -0.24, -0.12, 0.02], "900 K": [-0.58, -0.4, -0.22, -0.03]}, "conductivity_mass_in_electron_masses": {"300 K": [5.8, 5.8, 5.9, 6.9], "600 K": [8.2, 8.2, 8.3, 9.7], "900 K": [11, 11, 11, 13]}, "seebeck_mass_in_electron_masses": {"300 K": [4.9, 4.9, 4.8, 3.9], "600 K": [3.4, 3.4, 3.3, 2.7], "900 K": [2.7, 2.7, 2.6, 2.3]}, "highest_power_factor_over_relaxation_time_1e10_W_per_m_K2_s": {"300 K": 6.2, "600 K": 6.4, "900 K": 5.9}, "doping_at_that_power_factor_per_cm3": {"300 K": 4e+20, "600 K": 5e+20, "900 K": 7e+20}, "seebeck_coefficient_at_that_power_factor_microvolt_per_K": {"300 K": -181, "600 K": -197, "900 K": -200}, "gap_of_these_bands_eV": 3.1}, "structure": {"cell": {"a": 7.049, "b": 7.21, "c": 7.323, "alpha": 93.56, "beta": 90.48, "gamma": 88.6}, "sites": [["La", "1a", 0, 0, 0], ["La", "1a", 0.2243, 0.4189, 0.3032], ["La", "1a", 0.5139, 0.2349, 0.8321], ["La", "1a", 0.744, 0.7601, 0.5812], ["Mo", "1a", 0.0463, 0.4173, 0.7728], ["Mo", "1a", 0.1914, 0.9126, 0.4744], ["Mo", "1a", 0.5294, 0.7876, 0.0215], ["Mo", "1a", 0.7017, 0.2966, 0.3609], ["O", "1a", 0.0478, 0.0057, 0.6553], ["O", "1a", 0.1965, 0.3296, 0.9676], ["O", "1a", 0.212, 0.0704, 0.3015], ["O", "1a", 0.2578, 0.3506, 0.6272], ["O", "1a", 0.3657, 0.681, 0.1657], ["O", "1a", 0.3533, 0.9614, 0.9479], ["O", "1a", 0.4094, 0.8444, 0.5642], ["O", "1a", 0.5364, 0.256, 0.1753], ["O", "1a", 0.5798, 0.5974, 0.8576], ["O", "1a", 0.5673, 0.4993, 0.4459], ["O", "1a", 0.6667, 0.1195, 0.5116], ["O", "1a", 0.7178, 0.8383, 0.1839], ["O", "1a", 0.7033, 0.9432, 0.8522], ["O", "1a", 0.8563, 0.2843, 0.8597], ["O", "1a", 0.9132, 0.2711, 0.2247], ["O", "1a", 0.9069, 0.4335, 0.5476], ["O", "1a", 1.02, 0.6583, 0.8346], ["O", "1a", 1.0519, 0.7246, 0.3853]], "relaxed_in": "r²SCAN", "starting_structure": "a calculated one from the Materials Project"}, "ground_state": {"method": "r²SCAN", "program": "dft", "energy_above_hull_meV_per_atom": 18, "magnetic_order": "none"}, "notes_on_the_results": {"notes": ["The electrons are so heavy that they may hop rather than move in bands, which the calculation assumes.", "The bands have a gap of 3.10 eV, against a gap of 3.11 eV without spin–orbit coupling. r²SCAN puts empty f bands too low and filled ones too high, so these results would be unreliable if the narrow f bands of La lay near a band edge, which this calculation doesn't tell.", "Within 0.3 eV of their bottom, the conduction bands have minima at Γ (one valley) and at the zone-boundary point k = (0, 0.5, −0.5) (one valley, 0.18 eV higher). Here k is in the reciprocal axes of the conventional cell. Valleys with a barrier of under 15 meV between them count as one.", "The values without an axis are for grains of all orientations side by side. In so low a symmetry the axes are the conductivity's principal ones, which are found anew at each doping and temperature. It can conduct under 5% as well along the third as it does at best, so the coefficient there is of little use.", "The remaining notes are on the crystal's structure and ground state.", "The crystal's relaxation moved far from the starting structure.", "Another structure of this formula, one built by analogy in space group P-1, lies 18 meV per atom below the crystal."]}, "run_times": {"this_property": ["r²SCAN+SOC single point with band energies, 2 runs (26 atoms, 36 k-points): 59 s (bands at 56 k-points) and 2.7 min (bands at 155 k-points) on 16 vCPUs (AMD EPYC).", "BoltzTraP2, band interpolation and Boltzmann transport (26 atoms, 46 bands, 179 irreducible k-points): 12 s on 4 vCPUs (AMD EPYC).", "BoltzTraP2, band interpolation and search for valleys (26 atoms, 46 bands, 179 irreducible k-points): 3 s on 4 vCPUs (AMD EPYC).", "Together these used 60 vCPU-minutes."]}}